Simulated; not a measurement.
{"formula": "CsBeF3", "space_group": "Pnma", "property": "dielectric response", "method": {"name": "r²SCAN perturbation theory, at 0 K", "program": "dft", "known_error": "In our tests against measurements, in r²SCAN, electronic permittivities of main-group and closed-shell compounds were typically 4% too high (65 crystals), and static ones under 20 were 4% off (85, mostly measured at room temperature)."}, "notes": ["The indices and the reflectance, at normal incidence, hold well below the gap and above the vibrations, and the polarisability is by Clausius and Mossotti's relation. A single permittivity is a mean over directions, and the single index and the reflectance follow from the mean electronic permittivity. The principal indices are listed lowest first, and the birefringence is their spread.", "Tensors have x along a and y in the plane of a and b, and a Born tensor is that of the atom at its site's listed position, with a row for each direction of the field. An element's sites are numbered in the structure's order.", "The listed frequencies are harmonic, at Γ and transverse, with each degenerate set given once. Stability away from Γ wasn't calculated.", "The remaining notes are on the crystal's structure and ground state.", "The gap of a halide in r²SCAN is typically 25 to 35% too narrow, by our tests."], "caution": "Some of these results are doubtful; see the notes after them.", "values": {"static_permittivity": 5.07, "electronic_permittivity": 1.97, "ionic_permittivity": 3.1, "refractive_index": 1.4, "principal_refractive_indices": [1.403, 1.404, 1.405], "birefringence": 0.002, "reflectance_below_the_gap": 0.028, "electronic_polarisability_Å3_per_formula_unit": 5.33, "static_permittivity_tensor": [[4.62, 0, 0], [0, 4.85, 0], [0, 0, 5.75]], "electronic_permittivity_tensor": [[1.97, 0, 0], [0, 1.97, 0], [0, 0, 1.97]], "born_charges_e": [{"site": "Cs", "mean": 1.3, "tensor": [[1.38, 0, 0], [0, 1.32, 0], [-0.01, 0, 1.18]]}, {"site": "Be", "mean": 1.8, "tensor": [[1.78, 0, 0.04], [0, 1.84, 0], [-0.05, 0, 1.79]]}, {"site": "F1", "mean": -1.0, "tensor": [[-1.24, 0, -0.36], [0, -0.77, 0], [-0.34, 0, -1.0]]}, {"site": "F2", "mean": -1.05, "tensor": [[-0.96, 0.06, -0.03], [0.07, -1.19, 0.12], [-0.05, 0.13, -0.99]]}], "infrared_active_frequencies_cm-1": [49, 53, 57, 80, 103, 105, 141, 197, 201, 263, 289, 385, 410, 424, 456, 605, 623, 729, 800, 853, 919], "permittivity_that_each_adds": [0.03, 0.01, 0.0, 1.08, 0.41, 0.81, 0.18, 0.0, 0.0, 0.02, 0.03, 0.01, 0.01, 0.08, 0.0, 0.0, 0.18, 0.0, 0.13, 0.01, 0.11], "other_optical_frequencies_cm-1": [9, 27, 28, 48, 51, 58, 63, 67, 90, 93, 93, 97, 102, 108, 108, 130, 197, 204, 251, 278, 279, 287, 302, 302, 385, 409, 423, 451, 605, 622, 728, 850, 871, 907, 912, 925], "highest_polar_longitudinal_frequency_cm-1": 994}, "structure": {"cell": {"a": 4.823, "b": 6.047, "c": 12.523}, "sites": [["Cs", "4c", 0.2337, 0.25, 0.105], ["Be", "4c", 0.319, 0.25, 0.8203], ["F", "4c", 0.1409, 0.25, 0.7135], ["F", "8d", 0.2368, 0.5392, 0.382]], "relaxed_in": "r²SCAN", "starting_structure": "a calculated one from the Materials Cloud three-dimensional crystals database, as copied in the data set Massive Atomic Diversity"}, "ground_state": {"method": "r²SCAN", "program": "dft", "energy_above_hull_meV_per_atom": 0, "magnetic_order": "none"}, "notes_on_the_results": {"notes": ["Of the 3.10 that the ions add to the mean permittivity, 1.08 comes from the vibration at 80 cm⁻¹ (kinetic energy 59% F and 33% Cs), 0.81 from that at 105 cm⁻¹ (65% F and 29% Cs) and 0.41 from that at 103 cm⁻¹ (57% F and 33% Cs). The polar vibrations' mean frequency, weighted by what each adds and taken over inverse squares, is 102 cm⁻¹.", "The lowest optical vibration's kinetic energy is 68% Cs and 31% F, and the highest one's 82% Be and 18% F.", "The lowest frequency is too near zero to tell whether the crystal would distort, since for such a vibration a real one under 20 cm⁻¹ can't be told from an imaginary one.", "The structure's symmetry forbids piezoelectricity.", "The remaining notes are on the crystal's structure and ground state.", "The crystal's relaxation began in space group P2_12_12_1 with 20 atoms in the primitive cell, and ended within 0.03 Å of the higher symmetry of space group Pnma."]}, "run_times": {"this_property": ["r²SCAN DFPT Γ-point phonons, permittivity and Born charges with their ground state (20 atoms, 24 k-points, further k-points of its own for the field's response): 32 s on 16 vCPUs (AMD EPYC)."]}}